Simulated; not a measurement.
{"material": "amorphous Ti₀.₇Be₀.₃O₁.₇ on Si", "family": "amorphous insulators on silicon, germanium and other cubic channels", "design": {"channel": "Si", "host": "Ti", "guest": "Be", "share": 0.3, "nitrogen": 0}, "what": "one cell of amorphous Ti₀.₇Be₀.₃O₁.₇", "formula": "Be12Ti28O68", "method": "Quenched from the melt with the learned potential PET-MAD, which also gave the vibrations, and relaxed with its cell in r²SCAN (our DFT code). The gap with vibrations is from one snapshot, so its difference from the gap at rest is noisy. A gap is at Γ. It passes over one filled level for every 20 anions, and up to as many empty ones that are spread over fewer than ten atoms. The number of empty levels that are passed over is 0 in r²SCAN, 0 in HSE06, and in dielectric-dependent PBE0 0 at rest and 2 in the snapshot. So those four gaps may not all end on the same level. With no empty level passed over in each, and the same filled ones, the gaps would be 3.12, 4.29, 5.37 and 4.88 eV. Our DFT code is version 0.2.0, and VASP is version 6.6.1, in our patched build r10. PET-MAD gives forces in two ways, as the gradient of its energy and by a quicker direct prediction, which needn't agree with it. This cell was quenched with the gradient, and the glasses in the method's own check against measurements with the direct forces. The optical permittivity is from r²SCAN in VASP.", "check_against_measurements": {"summary": "This method failed its check, against internal photoemission from one group on 12 channels and photoemission from seven groups on silicon. Between channels, a change in the insulator's conduction edge over the channel's valence edge was 0.68 eV off (root mean square), where 0.5 was allowed and predicting no change gives 0.70. A change of insulator was 0.69 eV off for electrons, against 0.64, and 0.87 for holes, against 0.92. Without silica, both were about twice as far off as predicting no change. Against internal photoemission, the conduction edges of insulators other than silica lay 0.5 eV too low on silicon, on average, and 0.5 eV too high on germanium. Barriers for holes were 0.7 eV too high on average, and Al₂O₃'s and HfO₂'s on silicon 0.9 to 2.3 eV too high. Nine of the alloy channels weren't compared, SiGe among them. The channel's gap, which the barrier for electrons subtracts, is unchecked, as are the density, the permittivity and the bonds.", "properties": {}}, "caveats": ["By our own rule, a cell is partly crystallised if its cations' strongest Bragg peak is over half a perfect crystal's. Glassy ones have 0.15 to 0.4 of it, and some lie between.", "The hybrid's gaps of these glasses can miss those of real films by about 2 eV either way. Silica's is 9.9 eV against a measured 8.9 (Afanas'ev and Stesmans, 2000)."], "quench_ps": 14.4, "partly_crystallised": false, "density_g_cm3": 2.851, "optical_permittivity_zz": 3.537, "gap_ev": {"r2scan": 3.123, "hse06": 4.292, "dielectric_dependent_pbe0": 5.369, "dielectric_dependent_pbe0_with_vibrations": 5.128}, "cations": {"Be": {"anions_around": 3.417, "median_bond_angstrom": 1.583}, "Ti": {"anions_around": 5.0, "median_bond_angstrom": 1.892}}, "largest_force_left_ev_angstrom": 0.022, "structure_from_learned_potential": {"lattice_angstrom": [[11.414, 0.0, 0.0], [0.0, 11.414, 0.0], [0.0, 0.0, 11.414]], "sites_fractional": [["Be", 0.7543, 0.4091, 0.9045], ["O", 0.3674, 0.2508, 0.4023], ["O", 0.4658, 0.3364, 0.9528], ["Be", 0.5785, 0.6222, 0.5182], ["Ti", 0.5768, 0.9428, 0.3416], ["O", 0.7822, 0.4228, 0.3503], ["O", 0.9741, 0.0645, 0.2789], ["Ti", 0.6637, 0.5249, 0.3241], ["O", 0.2834, 0.0148, 0.3947], ["O", 0.2287, 0.7812, 0.4513], ["O", 0.7529, 0.2119, 0.6286], ["O", 0.5724, 0.1736, 0.8129], ["O", 0.0926, 0.6013, 0.8329], ["O", 0.8624, 0.6802, 0.6913], ["Ti", 0.2735, 0.0837, 0.0734], ["Be", 0.6051, 0.1572, 0.4253], ["Ti", 0.9541, 0.2219, 0.2952], ["O", 0.0718, 0.1544, 0.8401], ["Be", 0.7881, 0.794, 0.742], ["Ti", 0.2883, 0.0019, 0.5585], ["O", 0.7932, 0.1911, 0.2291], ["Be", 0.1403, 0.2572, 0.9018], ["Ti", 0.2901, 0.289, 0.6667], ["Ti", 0.9402, 0.1982, 0.7483], ["O", 0.0989, 0.5296, 0.1456], ["O", 0.4883, 0.6937, 0.5859], ["O", 0.2815, 0.6997, 0.2325], ["Ti", 0.2273, 0.5583, 0.2482], ["O", 0.395, 0.0722, 0.9853], ["O", 0.9183, 0.6911, 0.4338], ["O", 0.0652, 0.377, 0.9506], ["O", 0.9483, 0.0924, 0.6174], ["Ti", 0.1544, 0.4916, 0.5092], ["Ti", 0.2946, 0.8596, 0.3043], ["O", 0.7117, 0.6311, 0.4842], ["Ti", 0.1347, 0.8481, 0.0767], ["O", 0.5033, 0.0828, 0.381], ["O", 0.0829, 0.8328, 0.2617], ["O", 0.4221, 0.37, 0.6134], ["Ti", 0.7759, 0.756, 0.3715], ["Be", 0.9466, 0.8518, 0.8928], ["O", 0.8551, 0.8823, 0.2959], ["Be", 0.3738, 0.1157, 0.347], ["Ti", 0.8073, 0.0177, 0.2012], ["Ti", 0.4569, 0.375, 0.4634], ["Ti", 0.3309, 0.7243, 0.5885], ["O", 0.2046, 0.2343, 0.0284], ["Ti", 0.323, 0.3771, 0.9682], ["O", 0.5316, 0.5202, 0.4316], ["O", 0.2288, 0.7537, 0.9931], ["Ti", 0.5193, 0.0357, 0.8822], ["Ti", 0.2771, 0.303, 0.2702], ["Be", 0.7616, 0.9318, 0.9545], ["O", 0.4481, 0.8526, 0.3081], ["Ti", 0.7602, 0.0452, 0.5844], ["O", 0.2628, 0.9415, 0.1695], ["O", 0.8176, 0.8458, 0.8679], ["O", 0.3196, 0.1393, 0.6363], ["O", 0.1631, 0.949, 0.6279], ["O", 0.0187, 0.9293, 0.8029], ["O", 0.658, 0.846, 0.4375], ["O", 0.333, 0.1592, 0.215], ["O", 0.7151, 0.6644, 0.2585], ["O", 0.2518, 0.3113, 0.8248], ["O", 0.2811, 0.4094, 0.1422], ["O", 0.6365, 0.9761, 0.9532], ["O", 0.6231, 0.0018, 0.638], ["O", 0.293, 0.7323, 0.7399], ["O", 0.9364, 0.3477, 0.1734], ["O", 0.973, 0.3516, 0.733], ["Ti", 0.7601, 0.3444, 0.1748], ["O", 0.3164, 0.5272, 0.9207], ["O", 0.6551, 0.7749, 0.7225], ["Ti", 0.2346, 0.6553, 0.8691], ["Ti", 0.0737, 0.7544, 0.3989], ["O", 0.9166, 0.2617, 0.4392], ["O", 0.3961, 0.8873, 0.5709], ["O", 0.6026, 0.291, 0.4531], ["O", 0.8385, 0.9003, 0.6318], ["O", 0.6707, 0.3579, 0.8155], ["O", 0.6532, 0.9716, 0.2105], ["O", 0.3, 0.4488, 0.3612], ["O", 0.1191, 0.2841, 0.2664], ["O", 0.8533, 0.5005, 0.8906], ["O", 0.2685, 0.5748, 0.5705], ["O", 0.7174, 0.0789, 0.4339], ["Be", 0.703, 0.2281, 0.7702], ["Ti", 0.9899, 0.4751, 0.8342], ["O", 0.004, 0.816, 0.0097], ["O", 0.7498, 0.3505, 0.0273], ["O", 0.1794, 0.3406, 0.5688], ["O", 0.1199, 0.5861, 0.3702], ["Ti", 0.997, 0.944, 0.6335], ["O", 0.1504, 0.9962, 0.9924], ["Ti", 0.0838, 0.3797, 0.1129], ["Be", 0.9809, 0.9354, 0.3321], ["Ti", 0.8661, 0.5951, 0.5685], ["Be", 0.0854, 0.0235, 0.8754], ["O", 0.8178, 0.1704, 0.832], ["O", 0.4656, 0.917, 0.7925], ["O", 0.6201, 0.4319, 0.2057], ["O", 0.0155, 0.8948, 0.4652], ["Be", 0.5622, 0.299, 0.8659], ["O", 0.8374, 0.9889, 0.0577], ["O", 0.7942, 0.4433, 0.5878], ["Ti", 0.5446, 0.8594, 0.668], ["Ti", 0.7739, 0.3226, 0.5008], ["O", 0.0223, 0.5366, 0.5787]]}, "structure_after_r2scan": {"lattice_angstrom": [[11.621, -0.168, 0.317], [-0.168, 11.477, -0.032], [0.317, -0.032, 11.088]], "sites_fractional": [["Be", 0.7607, 0.4083, 0.916], ["O", 0.3815, 0.2715, 0.3846], ["O", 0.4639, 0.3491, 0.9447], ["Be", 0.577, 0.6182, 0.5296], ["Ti", 0.5699, 0.9384, 0.3577], ["O", 0.7966, 0.4269, 0.3505], ["O", 0.9731, 0.0597, 0.2735], ["Ti", 0.6776, 0.5242, 0.3336], ["O", 0.2926, 0.0224, 0.3844], ["O", 0.226, 0.7954, 0.4492], ["O", 0.7566, 0.2099, 0.6339], ["O", 0.5736, 0.1804, 0.81], ["O", 0.0936, 0.5978, 0.8262], ["O", 0.8662, 0.6853, 0.6985], ["Ti", 0.2781, 0.0865, 0.0611], ["Be", 0.6153, 0.1497, 0.4261], ["Ti", 0.9613, 0.216, 0.2946], ["O", 0.0718, 0.1558, 0.839], ["Be", 0.7841, 0.7924, 0.7473], ["Ti", 0.2905, 0.9997, 0.55], ["O", 0.7899, 0.1823, 0.247], ["Be", 0.1437, 0.2574, 0.8961], ["Ti", 0.2933, 0.2883, 0.6543], ["Ti", 0.94, 0.1919, 0.7551], ["O", 0.0937, 0.5216, 0.1408], ["O", 0.482, 0.6915, 0.5891], ["O", 0.2767, 0.7051, 0.2291], ["Ti", 0.2134, 0.5631, 0.239], ["O", 0.3934, 0.0755, 0.9589], ["O", 0.9144, 0.6979, 0.4388], ["O", 0.0677, 0.3736, 0.9409], ["O", 0.9446, 0.0921, 0.6168], ["Ti", 0.1544, 0.4932, 0.5038], ["Ti", 0.298, 0.8631, 0.2925], ["O", 0.7107, 0.6257, 0.4946], ["Ti", 0.1267, 0.8556, 0.073], ["O", 0.5089, 0.0904, 0.3754], ["O", 0.0784, 0.8381, 0.2563], ["O", 0.4312, 0.3662, 0.6152], ["Ti", 0.7703, 0.758, 0.3851], ["Be", 0.9333, 0.8582, 0.9012], ["O", 0.8533, 0.8816, 0.305], ["Be", 0.3847, 0.1262, 0.3347], ["Ti", 0.8057, 0.0139, 0.2099], ["Ti", 0.4874, 0.3616, 0.4643], ["Ti", 0.3288, 0.7319, 0.5788], ["O", 0.2051, 0.2392, 0.0231], ["Ti", 0.3228, 0.3844, 0.9555], ["O", 0.5369, 0.5148, 0.4407], ["O", 0.2152, 0.7514, 0.993], ["Ti", 0.528, 0.0286, 0.8591], ["Ti", 0.2768, 0.3094, 0.2587], ["Be", 0.751, 0.9385, 0.9583], ["O", 0.4475, 0.8538, 0.3026], ["Ti", 0.7573, 0.041, 0.6023], ["O", 0.2678, 0.9442, 0.1554], ["O", 0.8072, 0.8465, 0.8757], ["O", 0.3256, 0.1396, 0.6197], ["O", 0.1574, 0.9613, 0.6265], ["O", 0.0073, 0.9361, 0.8066], ["O", 0.6428, 0.8364, 0.4547], ["O", 0.3386, 0.1669, 0.2031], ["O", 0.7227, 0.6645, 0.2652], ["O", 0.255, 0.3105, 0.8153], ["O", 0.2827, 0.4171, 0.1322], ["O", 0.6298, 0.9842, 0.9527], ["O", 0.6239, 0.9972, 0.6791], ["O", 0.278, 0.7458, 0.7303], ["O", 0.9398, 0.3303, 0.1715], ["O", 0.9676, 0.3435, 0.7283], ["Ti", 0.7619, 0.334, 0.1914], ["O", 0.3135, 0.5331, 0.9049], ["O", 0.6561, 0.7635, 0.7207], ["Ti", 0.2295, 0.6574, 0.863], ["Ti", 0.0724, 0.7592, 0.3978], ["O", 0.9255, 0.2638, 0.4428], ["O", 0.4031, 0.8929, 0.563], ["O", 0.6237, 0.281, 0.46], ["O", 0.8336, 0.9013, 0.6347], ["O", 0.6814, 0.3584, 0.8255], ["O", 0.6558, 0.957, 0.2243], ["O", 0.2575, 0.4511, 0.3533], ["O", 0.1214, 0.2728, 0.2577], ["O", 0.8613, 0.4983, 0.8956], ["O", 0.2638, 0.5835, 0.5593], ["O", 0.7079, 0.0601, 0.4501], ["Be", 0.7068, 0.2285, 0.779], ["Ti", 0.9922, 0.4707, 0.826], ["O", 0.9959, 0.8236, 0.0137], ["O", 0.7554, 0.347, 0.0399], ["O", 0.184, 0.3466, 0.5674], ["O", 0.1098, 0.5988, 0.37], ["Ti", 0.9949, 0.9474, 0.6334], ["O", 0.15, 0.0012, 0.9869], ["Ti", 0.0845, 0.3703, 0.1057], ["Be", 0.9792, 0.9331, 0.3295], ["Ti", 0.8699, 0.5964, 0.5745], ["Be", 0.0825, 0.0265, 0.874], ["O", 0.8123, 0.1615, 0.8385], ["O", 0.4638, 0.8901, 0.8003], ["O", 0.6237, 0.4161, 0.2299], ["O", 0.0148, 0.8994, 0.4647], ["Be", 0.5641, 0.3039, 0.8644], ["O", 0.8303, 0.9935, 0.0582], ["O", 0.794, 0.4452, 0.5967], ["Ti", 0.5464, 0.8427, 0.6696], ["Ti", 0.7863, 0.3218, 0.5104], ["O", 0.0183, 0.5348, 0.5826]]}, "run_times": ["r²SCAN and HSE06 on the channel's crystal in our DFT code (8 atoms): 26 s on 16 vCPUs (Intel Xeon).", "melt and quench of the insulator on the channel with PET-MAD, 10 runs (228 atoms): 713 to 1,749 s each on 16 vCPUs (AMD EPYC, Intel Xeon).", "r²SCAN relaxation of the stack in our DFT code, 10 runs (228 atoms): 120 to 302 s each on 16 vCPUs (AMD EPYC, Intel Xeon).", "melt, quench and vibrations of the glass with PET-MAD, on its energy's gradient, 6 runs (108 atoms): 2,911 to 4,713 s each on 4 vCPUs (AMD EPYC).", "r²SCAN relaxation of the glass in our DFT code, 6 runs (108 atoms): 158 to 647 s each on 16 vCPUs (AMD EPYC, Intel Xeon).", "levels of the glass in our DFT code, once with HSE06 and twice with dielectric-dependent PBE0, 6 runs (108 atoms): 266 to 341 s each on 16 vCPUs (AMD EPYC)."]}